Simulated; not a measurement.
{"formula": "C10H24Ga2I6P2", "space_group": "P-1", "property": "refractive index and optical absorption", "method": {"name": "r²SCAN+rVV10 by independent particles, moved to HSE06's gap, without excitons, local fields, phonons or spin–orbit coupling", "program": "dft", "known_error": "In our tests on three crystals of molecules or rare-gas atoms the refractive index was 6 to 9% too high, partly because their relaxed cells are denser than the measured ones."}, "notes": ["Local fields, which are strong in a molecule or a molecular ion, would lower the index most along its bonds, and can halve the birefringence. If p, d or f levels of I form a band edge, spin–orbit coupling mixes them, which can brighten a weak or forbidden transition, though not one that parity forbids.", "The onsets rest on HSE06's gap, which is too narrow in such crystals, and leave out excitons, which lower a real edge and so take back much of that error, or reverse it. In our two tests, that gap lay 0.3 and 0.4 eV above the measured edge of absorption.", "Coordinates of k are in the reciprocal axes of the conventional cell.", "The remaining notes are on the crystal's structure and ground state.", "In a crystal of molecules, the gap in r²SCAN+rVV10 was typically 35 to 45% narrower than by G₀W₀ in our tests.", "With spin–orbit coupling a gap in r²SCAN+rVV10 is usually too narrow, so it needn't be nearer the real one than the gap without."], "caution": "Some of these results are doubtful; see the notes after them.", "values": {"refractive_index_at_long_wavelengths": 1.86, "electronic_permittivity": 3.46, "refractive_index_at_589_nm": 1.91, "refractive_index_at_589_nm_by_polarisation": {"at 14° from a": 1.84, "at 35° from b": 1.93, "at 32° from c": 1.95}, "birefringence_at_long_wavelengths": 0.097, "birefringence_at_589_nm": 0.112, "abbe_number": 24, "onset_of_direct_absorption_at_1_per_μm_eV": 4.34, "onset_above_band_gap_eV": 0.07, "onset_of_direct_absorption_at_10_per_μm_eV": 4.45, "direct_absorption_at_589_nm_per_μm": 0, "efficiency_of_an_ideal_solar_cell_0.5_μm_thick_by_direct_absorption_percent": 0.0}, "structure": {"cell": {"a": 7.729, "b": 7.762, "c": 10.901, "alpha": 87.05, "beta": 83, "gamma": 81.07}, "sites": [["Ga", "2i", 0.2149, 0.3312, 0.2378], ["C", "2i", 0.3002, 0.8916, 0.7087], ["C", "2i", 0.3272, 0.7764, 0.8245], ["C", "2i", 0.4145, 0.6975, 0.354], ["C", "2i", 0.4524, 0.4661, 0.6758], ["C", "2i", 0.4805, 0.4546, 0.9435], ["P", "2i", 0.5004, 0.4101, 0.1985], ["H", "2i", 0.2043, 1.007, 0.7331], ["H", "2i", 0.2058, 0.7267, 0.8626], ["H", "2i", 0.2483, 0.8248, 0.6388], ["H", "2i", 0.2835, 0.6662, 0.3872], ["H", "2i", 0.3187, 0.4352, 0.6996], ["H", "2i", 0.3652, 0.8515, 0.8965], ["H", "2i", 0.3462, 0.4224, 0.9555], ["H", "2i", 0.4227, 0.9354, 0.6673], ["H", "2i", 0.4017, 0.7871, 0.274], ["H", "2i", 0.4282, 0.6667, 0.0729], ["H", "2i", 0.4588, 0.7673, 0.4259], ["H", "2i", 0.4481, 0.5576, 0.5961], ["I", "2i", 0.0205, 0.6068, 0.1684], ["I", "2i", 0.1539, 0.2433, 0.4637], ["I", "2i", 0.207, 0.0779, 0.0994]], "relaxed_in": "r²SCAN+rVV10", "starting_structure": "a measured one from the Crystallography Open Database"}, "ground_state": {"method": "r²SCAN+rVV10", "program": "dft", "energy_above_hull_meV_per_atom": 7, "magnetic_order": "none"}, "notes_on_the_results": {"notes": ["Every transition is moved up by 0.67 eV, which makes the least direct gap 4.34 eV, as in HSE06. The band gap in HSE06 is 4.27 eV, and without phonons nothing is absorbed between the two.", "The transition across r²SCAN+rVV10's least direct gap, at a point near k = (0.38, 0.03, 0.24), is weak: its Kane energy 2|p|²/m is 0.43 eV, as a mean over polarisations. The first transition at that point whose mean Kane energy is 1 eV or more lies 0.16 eV higher.", "The polarisations' onsets lie close together: their spread, from where one reaches 1 per μm to where all do, is 0.05 eV.", "Up to 11 eV, the mean ε₂, smoothed by 0.1 eV, has peaks of 1.7 at 4.7 eV, 5.4 at 6.5 eV and 4.5 at 7.5 eV.", "Spin–orbit coupling, which is left out, narrows the least direct gap by 0.28 eV, and may move the onsets by as much."]}, "run_times": {"this_property": ["HSE06 single point with band energies (44 atoms, 12 k-points, bands at 9 k-points): 20 s on 32 vCPUs (Intel Xeon).", "r²SCAN+rVV10 single point with independent-particle optics (44 atoms, 32 k-points, 8-point k-mesh for the optics, 236 bands, k·p interpolation between the k-points): 49 s on 16 vCPUs (Intel Xeon).", "r²SCAN+rVV10 single point with independent-particle optics (44 atoms, 32 k-points, 1 k-point for the optics, 77 empty bands): 38 s on 16 vCPUs (Intel Xeon).", "Together these used 34 vCPU-minutes."]}}